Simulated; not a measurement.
{"material": "amorphous SiO₂/largely crystalline HfO₂ with an oxide layer of 75% Al and 25% P", "family": "dipole layers between amorphous silica and largely crystalline hafnia", "design": {"dopant": "Al", "codopant": "P", "share": 25}, "added_cations_1e14_per_cm2": {"Al": 5.44, "P": 1.81}, "method": "Learned potentials made this structure. NEP89 quenched the two films, and PET-MAD relaxed them, and then, with every mass set to 25 u, melted the middle of the stack at 5000 K, held it at 3200 K for 4.5 ps, cooled it to 1400 K in 9 ps and then to 100 K, and relaxed it. r²SCAN at 500 eV (PAW, Γ point, dipole correction) then relaxed it for up to 12 steps, towards 0.12 eV/Å. Atoms tagged 0 stayed where the potentials put them, and those tagged 2 moved as one body. The undoped stacks' and crystalline oxides' values were calculated beforehand in the DFT code, with the same PAW files. A threshold shift is the vacuum step of a blank, which is the same stack with a layer of HfO₂, less this stack's. In trials with P alone, no chain of bonds joined the silica to the hafnia in 3 of 16 cells. The shift of such a cell is that of two separate faces with the oxide between them, and not of a bonded gate stack.", "check_against_measurements": "This method missed its check: for six elements, differences between mean shifts were 0.32 V off, where 0.25 was allowed and predicting no change gives 0.44. That supports a large change's direction, and not its size. The other quantities are unchecked. Measured with Al alone, in other stacks: +40 mV for each 10¹⁴/cm² (Suarez-Segovia et al., IEEE Electron Device Letters), and +0.12 V for 0.56 nm of its oxide (Zheng et al., IEEE Transactions on Electron Devices, 2022). No measured shift was compared for P.", "limits": "There is no silicon channel, gate metal or fixed charge, and the layer was put at the interface by hand. The potentials have no explicit long-range electrostatics. PET-MAD's energies favour large dipoles more than r²SCAN's do, so it probably exaggerates differences between layers. The slab's free faces can set its gap. The melt's height is fixed by an assumed volume for each oxide, which the added thickness mostly repeats.", "note": "This is one small glass. Its step scatters from glass to glass by 0.6 to 1.2 V, depending on the layer, so only the mean of many is a prediction. A state's shares are as the DFT code divides it among the atoms, and another division would give other shares.", "zero_of_the_shifts": "The blank only adds HfO₂ to HfO₂, which should shift nothing, yet its vacuum step lies 0.26 ± 0.05 V from that of the stack with no layer, for an unknown cause. So the zero of these shifts is unsure by about that much, and those from the blank were mostly more negative than the measured ones.", "threshold_shift_of_all_cells_V": {"mean": 0.041, "standard_error": 0.094, "cells": 127, "mean_from_the_stack_with_no_layer": 0.302}, "r2SCAN": {"vacuum_step_hafnia_less_silica_eV": -2.966, "slab_gap_eV": 2.95, "highest_filled_state_shares": {"O": 0.95, "Si": 0.05, "Hf": 0.0, "P": 0.0, "Al": 0.0}, "lowest_empty_state_shares": {"O": 0.4, "Si": 0.0, "Hf": 0.6, "P": 0.0, "Al": 0.01}, "threshold_shift_V": 1.322, "largest_force_left_eV_per_angstrom": 0.128, "dopants": {"Al": {"effective_coordination_number": 4.28, "oxygen_bond_angstrom": 1.8, "share_of_its_oxygens_on_Si": 0.13, "share_of_its_oxygens_on_Hf": 0.74}, "P": {"effective_coordination_number": 3.98, "oxygen_bond_angstrom": 1.54, "share_of_its_oxygens_on_Si": 0.12, "share_of_its_oxygens_on_Hf": 0.38}}, "Si_O_Si_bridges": 47, "oxygens_on_one_Si": 3, "O_O_bonds": 0}, "structure_from_the_learned_potentials": {"cell_angstrom": [10.5, 10.5, 29.0], "elements": "O O O O O O Si Si Si O O O Si O Si Si Si Si O O O O O Si O O O Si O O Si O O O Si O O O Si O O Si O O O O O Si Si O Si O O O O O Si O O Si O Si O Si Si Si O O Si O O O O Hf Hf O Hf Hf O O Hf O O O Hf O O O O O O O Hf O Hf O O O O O Hf Hf O O O Hf Hf Hf O Hf O Hf O O O Hf O Hf O O O O O Hf O O O O O Hf O O Hf O Hf O O O Hf O O Hf Hf O O P O Al Al O O P O O Al Al O Al O O Al O O O O O", "tags": "1100110000001101000110000111010110110110110000010000101110000101010101111222211212222121212221212122212221121111211212122121111222121111111122121111111111111111111111", "positions_angstrom": [[0.757, 5.181, 12.061], [3.0, 5.296, 10.533], [2.245, 6.961, 6.001], [9.739, 0.756, 5.214], [9.773, 1.369, 9.797], [7.478, 10.303, 9.883], [4.377, 3.445, 6.782], [8.325, 4.834, 6.563], [2.793, 5.748, 6.929], [3.972, 4.904, 6.15], [1.731, 2.239, 8.852], [9.006, 8.667, 5.542], [4.554, 0.405, 12.112], [3.558, 9.711, 12.476], [6.05, 4.673, 8.79], [8.583, 0.741, 10.672], [5.438, 9.182, 6.619], [8.047, 7.608, 6.339], [8.058, 1.578, 6.985], [1.942, 2.995, 11.24], [3.473, 7.8, 10.645], [2.16, 9.079, 7.752], [0.265, 2.458, 6.791], [9.608, 6.411, 8.574], [4.755, 3.789, 8.343], [6.916, 3.941, 9.953], [2.876, 7.196, 13.155], [0.409, 9.978, 11.291], [3.973, 8.956, 5.943], [8.588, 4.4, 11.976], [6.451, 1.424, 6.863], [7.719, 1.92, 11.455], [3.311, 4.371, 12.935], [10.213, 9.863, 7.421], [9.934, 4.821, 11.1], [10.367, 3.622, 10.162], [1.187, 9.284, 5.344], [5.417, 6.004, 9.564], [4.568, 3.355, 13.166], [9.506, 5.06, 7.675], [9.492, 6.079, 10.156], [2.224, 4.472, 11.671], [5.422, 9.258, 8.262], [1.712, 4.614, 7.401], [3.032, 2.526, 6.669], [6.487, 8.022, 6.212], [5.645, 2.652, 6.151], [3.833, 6.442, 9.771], [9.346, 2.083, 6.125], [3.34, 6.514, 8.242], [2.411, 8.58, 6.216], [6.914, 4.845, 7.41], [4.882, 9.705, 15.248], [8.411, 7.38, 7.948], [0.357, 9.308, 9.848], [9.365, 10.267, 11.768], [0.809, 2.194, 10.238], [0.404, 7.352, 8.345], [8.251, 6.157, 5.626], [1.647, 2.975, 7.423], [6.047, 0.08, 6.059], [2.775, 8.353, 12.045], [5.942, 1.275, 8.396], [7.314, 3.489, 11.458], [10.173, 9.781, 5.8], [5.958, 10.443, 9.305], [8.738, 3.546, 5.641], [4.983, 0.239, 10.575], [0.667, 8.96, 8.365], [6.04, 3.71, 12.514], [1.21, 8.823, 12.122], [4.132, 1.886, 12.635], [9.028, 7.922, 15.913], [2.119, 4.404, 22.253], [9.116, 4.398, 22.259], [0.367, 0.263, 21.962], [0.372, 6.988, 23.355], [7.386, 3.012, 19.538], [0.508, 3.854, 17.637], [7.37, 5.513, 21.975], [9.982, 4.528, 15.98], [7.37, 0.264, 21.968], [5.621, 5.844, 23.786], [0.351, 2.984, 21.771], [3.868, 1.735, 23.354], [9.087, 4.044, 20.025], [2.117, 0.595, 23.772], [9.634, 5.915, 17.361], [5.616, 3.032, 23.739], [9.186, 9.451, 20.076], [2.127, 8.288, 23.718], [3.886, 8.237, 21.766], [0.363, 1.736, 23.354], [2.252, 9.028, 20.06], [3.877, 6.99, 23.354], [7.304, 8.171, 18.198], [9.123, 8.285, 23.732], [9.454, 2.536, 15.557], [2.123, 5.848, 23.778], [2.11, 3.034, 23.721], [5.622, 9.649, 22.25], [0.242, 5.059, 19.304], [9.119, 0.59, 23.779], [3.871, 0.264, 21.96], [5.627, 8.286, 23.729], [6.76, 3.297, 15.919], [7.579, 7.316, 19.904], [5.622, 4.399, 22.262], [2.068, 4.386, 20.052], [6.14, 0.023, 18.488], [7.593, 2.952, 17.586], [7.601, 6.657, 16.79], [5.613, 0.589, 23.777], [10.396, 9.141, 17.906], [1.186, 6.838, 18.509], [7.366, 1.736, 23.361], [5.242, 1.713, 18.942], [9.118, 9.649, 22.252], [7.853, 10.368, 17.263], [9.125, 5.842, 23.783], [3.876, 2.985, 21.773], [0.698, 5.888, 15.176], [3.874, 5.512, 21.97], [0.397, 8.312, 19.713], [7.32, 9.625, 14.634], [2.244, 1.707, 19.035], [5.658, 9.505, 20.139], [9.109, 3.033, 23.737], [7.364, 2.982, 21.776], [2.12, 9.654, 22.246], [7.261, 5.686, 18.598], [0.368, 5.51, 21.969], [4.129, 8.2, 19.622], [5.585, 6.803, 20.144], [4.258, 7.938, 16.341], [5.583, 4.591, 17.043], [1.248, 0.83, 11.174], [3.211, 3.504, 17.451], [3.651, 2.889, 19.574], [5.508, 4.127, 19.909], [0.366, 8.235, 21.769], [7.374, 6.99, 23.361], [0.401, 7.559, 16.739], [7.376, 8.234, 21.771], [4.198, 6.747, 18.114], [10.293, 1.373, 16.169], [4.513, 9.307, 17.886], [5.478, 5.56, 18.762], [4.048, 4.433, 16.196], [9.545, 6.713, 19.962], [2.138, 8.03, 15.811], [6.047, 10.456, 14.604], [4.813, 3.509, 14.824], [10.089, 1.278, 17.705], [8.53, 9.604, 15.831], [2.235, 6.612, 14.612], [5.864, 0.161, 13.088], [1.717, 2.522, 17.597], [8.014, 4.867, 15.536], [9.958, 0.079, 15.45], [9.09, 0.033, 18.586], [6.307, 1.323, 15.312], [5.998, 7.215, 15.864], [1.277, 1.776, 16.035], [3.516, 5.946, 15.586], [7.798, 1.058, 19.438]]}, "structure_after_r2SCAN": {"cell_angstrom": [10.5, 10.5, 29.0], "elements": "O O O O O O Si Si Si O O O Si O Si Si Si Si O O O O O Si O O O Si O O Si O O O Si O O O Si O O Si O O O O O Si Si O Si O O O O O Si O O Si O Si O Si Si Si O O Si O O O O Hf Hf O Hf Hf O O Hf O O O Hf O O O O O O O Hf O Hf O O O O O Hf Hf O O O Hf Hf Hf O Hf O Hf O O O Hf O Hf O O O O O Hf O O O O O Hf O O Hf O Hf O O O Hf O O Hf Hf O O P O Al Al O O P O O Al Al O Al O O Al O O O O O", "tags": "1100110000001101000110000111010110110110110000010000101110000101010101111222211212222121212221212122212221121111211212122121111222121111111122121111111111111111111111", "positions_angstrom": [[0.835, 5.15, 12.026], [3.127, 5.295, 10.571], [2.245, 6.961, 6.001], [9.739, 0.756, 5.214], [9.848, 1.322, 9.774], [7.54, 10.289, 9.841], [4.377, 3.445, 6.782], [8.325, 4.834, 6.563], [2.793, 5.748, 6.929], [3.972, 4.904, 6.15], [1.731, 2.239, 8.852], [9.006, 8.667, 5.542], [4.719, 0.276, 12.101], [3.76, 9.581, 12.548], [6.05, 4.673, 8.79], [8.658, 0.695, 10.641], [5.438, 9.182, 6.619], [8.047, 7.608, 6.339], [8.058, 1.578, 6.985], [2.048, 2.966, 11.218], [3.537, 7.838, 10.558], [2.16, 9.079, 7.752], [0.265, 2.458, 6.791], [9.608, 6.411, 8.574], [4.755, 3.789, 8.343], [7.009, 3.921, 9.862], [3.09, 7.017, 12.961], [0.5, 9.943, 11.315], [3.973, 8.956, 5.943], [8.635, 4.376, 11.948], [6.451, 1.424, 6.863], [7.81, 1.898, 11.417], [3.388, 4.296, 13.0], [10.213, 9.863, 7.421], [9.985, 4.802, 11.09], [10.411, 3.571, 10.197], [1.187, 9.284, 5.344], [5.464, 6.009, 9.562], [4.718, 3.209, 13.07], [9.506, 5.06, 7.675], [9.539, 6.056, 10.156], [2.29, 4.443, 11.621], [5.422, 9.258, 8.262], [1.712, 4.614, 7.401], [3.032, 2.526, 6.669], [6.487, 8.022, 6.212], [5.645, 2.652, 6.151], [3.889, 6.458, 9.743], [9.346, 2.083, 6.125], [3.34, 6.514, 8.242], [2.411, 8.58, 6.216], [6.914, 4.845, 7.41], [5.508, 9.221, 14.992], [8.411, 7.38, 7.948], [0.45, 9.299, 9.867], [9.434, 10.22, 11.754], [0.854, 2.154, 10.242], [0.404, 7.352, 8.345], [8.251, 6.157, 5.626], [1.647, 2.975, 7.423], [6.047, 0.08, 6.059], [2.908, 8.293, 12.014], [5.942, 1.275, 8.396], [7.398, 3.466, 11.354], [10.173, 9.781, 5.8], [6.011, 10.424, 9.27], [8.738, 3.546, 5.641], [5.047, 0.142, 10.552], [0.667, 8.96, 8.365], [6.062, 3.696, 12.305], [1.358, 8.814, 12.138], [4.245, 1.762, 12.551], [9.7, 7.517, 15.459], [2.89, 3.867, 21.889], [9.887, 3.861, 21.896], [1.138, -0.274, 21.598], [1.144, 6.451, 22.991], [8.129, 2.436, 19.184], [1.159, 3.321, 17.344], [8.142, 4.976, 21.611], [10.588, 4.008, 15.702], [8.142, -0.273, 21.605], [6.393, 5.307, 23.422], [1.123, 2.448, 21.407], [4.64, 1.198, 22.99], [9.814, 3.526, 19.674], [2.888, 0.058, 23.408], [10.275, 5.472, 17.001], [6.387, 2.495, 23.375], [9.939, 8.925, 19.706], [2.899, 7.751, 23.354], [4.658, 7.7, 21.402], [1.135, 1.199, 22.99], [3.006, 8.5, 19.714], [4.648, 6.453, 22.99], [8.012, 7.807, 17.838], [9.894, 7.748, 23.368], [10.307, 2.025, 15.173], [2.894, 5.311, 23.414], [2.882, 2.497, 23.357], [6.394, 9.112, 21.886], [0.982, 4.545, 18.973], [9.89, 0.053, 23.415], [4.643, -0.273, 21.596], [6.398, 7.749, 23.365], [7.3, 2.898, 15.693], [8.338, 6.874, 19.515], [6.393, 3.862, 21.898], [2.802, 3.866, 19.726], [6.93, -0.526, 18.058], [8.372, 2.558, 17.221], [8.298, 6.279, 16.384], [6.385, 0.052, 23.413], [11.115, 8.614, 17.549], [1.889, 6.3, 18.136], [8.138, 1.199, 22.998], [6.066, 1.213, 18.592], [9.889, 9.112, 21.888], [8.646, 9.909, 16.794], [9.897, 5.305, 23.419], [4.648, 2.448, 21.409], [1.391, 5.298, 14.934], [4.646, 4.975, 21.606], [1.154, 7.78, 19.335], [7.892, 9.408, 14.197], [2.987, 1.13, 18.778], [6.452, 9.015, 19.776], [9.881, 2.496, 23.373], [8.136, 2.446, 21.412], [2.892, 9.117, 21.882], [7.962, 5.306, 18.173], [1.14, 4.973, 21.605], [4.897, 7.718, 19.282], [6.364, 6.328, 19.83], [4.884, 7.461, 16.028], [6.156, 4.05, 16.872], [1.28, 0.833, 11.237], [3.806, 2.981, 17.252], [4.408, 2.332, 19.21], [6.297, 3.63, 19.602], [1.138, 7.698, 21.405], [8.146, 6.453, 22.997], [1.082, 7.041, 16.337], [8.148, 7.697, 21.407], [4.91, 6.248, 17.831], [11.128, 0.851, 15.752], [5.244, 8.82, 17.568], [6.22, 5.086, 18.481], [4.593, 3.993, 16.069], [10.276, 6.208, 19.622], [2.829, 7.508, 15.566], [6.557, 10.129, 14.376], [5.192, 3.111, 14.646], [10.934, 0.739, 17.312], [9.218, 9.205, 15.284], [2.931, 5.899, 14.226], [6.128, 0.072, 12.967], [2.324, 1.918, 17.363], [8.609, 4.382, 15.224], [10.744, -0.423, 15.016], [9.875, -0.53, 18.144], [6.791, 0.895, 15.261], [6.644, 6.742, 15.534], [2.119, 1.231, 15.705], [4.216, 5.496, 15.333], [8.602, 0.514, 19.012]]}, "run_times": ["melt and quench of 2 cells with the learned potential PET-MAD, 64 runs (166 atoms): 2,057 to 5,194 s each on 4 vCPUs (AMD EPYC, Intel Xeon).", "r²SCAN relaxation, 127 runs (166 atoms): 99 to 726 s each on 16 vCPUs (AMD EPYC, Intel Xeon).", "HSE06 single point, 4 runs (166 atoms): 439 to 823 s each on 16 vCPUs (AMD EPYC, Intel Xeon)."]}